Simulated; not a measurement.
{"material": "amorphous SiO₂/largely crystalline HfO₂ with an oxide layer of Y, at 10.9×10¹⁴ cations/cm²", "family": "thinner and thicker dipole layers between amorphous silica and largely crystalline hafnia", "design": {"dopant": "Y", "codopant": null, "share": 50, "cations": 12}, "added_cations_1e14_per_cm2": {"Y": 10.88}, "method": "Learned potentials made this structure. NEP89 quenched the two films, and PET-MAD relaxed them, and then, with every mass set to 25 u, melted the middle of the stack at 5000 K, held it at 3200 K for 4.5 ps, cooled it to 1400 K in 9 ps and then to 100 K, and relaxed it. r²SCAN at 500 eV (PAW, Γ point, dipole correction) then relaxed it for up to 12 steps, towards 0.12 eV/Å. Atoms tagged 0 stayed where the potentials put them, and those tagged 2 moved as one body. The undoped stacks' and crystalline oxides' values were calculated beforehand in the DFT code, with the same PAW files. A threshold shift is the vacuum step of a blank, which is the same stack with a layer of HfO₂, less this stack's. The blank's layer has as many cations as this one. What HSE06 adds to the blank is taken from a blank with eight. No cell was tested for whether bonds still join the silica to the hafnia.", "check_against_measurements": "At this dose the method failed its check. With La, Al and Y, mean shifts from the blank were 0.37 V off, where predicting no shift gives 0.29, though the three came out in the measured order. From the stack with no layer, which wasn't the check's zero, they were 0.20 V off. The measured values were interpolated or scaled from other doses, and the other elements and quantities are unchecked at this one. Measured with Y alone, in other stacks: −0.14 V for 0.1 nm of its oxide, and −0.22 V for 0.7 nm (Zheng et al., IEEE Transactions on Electron Devices, 2022).", "limits": "There is no silicon channel, gate metal or fixed charge, and the layer was put at the interface by hand. The potentials have no explicit long-range electrostatics. PET-MAD's energies favour large dipoles more than r²SCAN's do, so it probably exaggerates differences between layers. The slab's free faces can set its gap. The melt's height is fixed by an assumed volume for each oxide, which the added thickness mostly repeats.", "note": "This is one small glass. Its step scatters from glass to glass by 0.6 to 1.2 V, depending on the layer, so only the mean of many is a prediction. A state's shares are as the DFT code divides it among the atoms, and another division would give other shares.", "zero_of_the_shifts": "The blank only adds HfO₂ to HfO₂, which should shift nothing, yet its vacuum step lies 0.41 ± 0.05 V from that of the stack with no layer, for an unknown cause. So the zero of these shifts is unsure by about that much, and those from the blank were mostly more negative than the measured ones.", "threshold_shift_of_all_cells_V": {"mean": -0.667, "standard_error": 0.079, "cells": 128, "mean_from_the_stack_with_no_layer": -0.257}, "r2SCAN": {"vacuum_step_hafnia_less_silica_eV": -0.274, "slab_gap_eV": 4.105, "highest_filled_state_shares": {"O": 0.95, "Si": 0.0, "Hf": 0.05, "Y": 0.0}, "lowest_empty_state_shares": {"O": 0.65, "Si": 0.08, "Hf": 0.04, "Y": 0.23}, "threshold_shift_V": -1.276, "largest_force_left_eV_per_angstrom": 0.105, "dopants": {"Y": {"effective_coordination_number": 5.24, "oxygen_bond_angstrom": 2.26, "share_of_its_oxygens_on_Si": 0.26, "share_of_its_oxygens_on_Hf": 0.64}}, "Si_O_Si_bridges": 44, "oxygens_on_one_Si": 8, "O_O_bonds": 0}, "structure_from_the_learned_potentials": {"cell_angstrom": [10.5, 10.5, 31.0], "elements": "O Si Si O O O Si O O O O Si O Si Si O Si Si O O O Si Si O O O O O O O O O Si O O O Si Si O O O Si O O O O Si O Si O Si O O O O Si O O Si Si O O Si Si O O Si O Si O O O Hf O O Hf O O Hf O O O Hf Hf Hf O O Hf O O Hf O O Hf O O O Hf O O O O O O Hf Hf O O O O O O O O O O O Hf Hf O O O O O O Hf Hf O O Hf O O Hf Hf Hf O O O O Hf O Hf Hf Hf Y Y Y O Y O O Y O O O Y Y O O O Y Y O Y Y O O O O O O Y O O", "tags": "110111100111101011111011101101111001010000000011000001100111110010010000122122112221122122111222111111122111211212221221112122122211222221111221111111111111111111111111111111", "positions_angstrom": [[1.4, 2.448, 9.886], [1.662, 7.953, 9.616], [0.545, 3.571, 9.098], [0.292, 2.603, 12.377], [0.073, 4.644, 10.243], [8.51, 8.524, 13.365], [4.482, 2.295, 12.168], [4.433, 6.752, 5.511], [5.133, 9.379, 6.007], [8.558, 9.491, 10.846], [4.86, 5.5, 9.746], [10.07, 6.086, 10.849], [9.089, 0.493, 12.947], [8.955, 9.348, 7.147], [5.287, 9.232, 12.012], [5.259, 4.156, 5.567], [4.882, 7.276, 14.113], [8.125, 9.712, 12.403], [8.716, 6.421, 9.989], [4.922, 1.43, 10.81], [8.071, 2.775, 12.225], [8.358, 6.497, 8.401], [2.297, 9.587, 12.014], [7.437, 5.29, 12.53], [3.846, 9.823, 12.578], [4.256, 7.725, 7.948], [10.163, 6.032, 12.479], [6.075, 6.39, 14.75], [6.817, 6.023, 8.324], [5.517, 3.565, 12.302], [0.394, 7.439, 10.43], [4.43, 1.809, 13.718], [5.7, 0.407, 9.753], [9.848, 2.943, 8.123], [9.446, 10.3, 8.361], [1.473, 8.703, 13.066], [4.066, 5.213, 5.945], [1.597, 2.151, 11.473], [5.896, 3.523, 7.977], [5.955, 1.586, 6.052], [10.474, 4.151, 5.834], [6.244, 3.152, 6.431], [1.408, 8.662, 8.184], [2.59, 8.597, 5.944], [10.284, 9.016, 6.222], [8.441, 7.936, 7.721], [7.042, 3.967, 11.799], [9.592, 1.348, 10.537], [6.064, 0.06, 6.665], [7.864, 3.404, 6.244], [1.165, 8.214, 6.651], [2.559, 4.74, 5.497], [1.379, 4.453, 8.0], [7.254, 0.855, 9.702], [1.693, 0.579, 11.878], [1.242, 4.994, 6.449], [0.971, 6.608, 6.48], [2.523, 6.593, 9.528], [9.371, 1.879, 12.06], [8.735, 0.218, 9.767], [5.399, 9.432, 10.412], [7.022, 4.04, 10.188], [9.262, 3.897, 6.909], [3.867, 6.323, 8.738], [6.548, 10.105, 12.59], [5.434, 0.229, 8.165], [4.122, 8.143, 6.35], [2.46, 9.014, 10.528], [6.134, 4.733, 9.038], [9.126, 5.378, 7.551], [7.634, 10.082, 6.508], [3.843, 5.244, 7.544], [10.082, 4.124, 16.417], [5.662, 7.706, 23.686], [5.66, 10.429, 23.493], [7.288, 2.275, 20.078], [9.161, 7.705, 23.685], [7.413, 5.219, 25.448], [9.271, 7.712, 17.022], [8.992, 6.227, 19.726], [9.164, 10.428, 23.493], [0.411, 2.778, 25.498], [9.161, 3.926, 25.074], [9.167, 5.083, 21.384], [4.035, 2.287, 20.215], [3.91, 5.22, 25.448], [9.159, 2.454, 23.685], [3.886, 7.511, 20.079], [3.91, 8.028, 25.5], [7.411, 2.778, 25.503], [9.168, 10.255, 21.272], [7.509, 3.833, 21.311], [10.216, 7.539, 15.087], [9.163, 9.175, 25.076], [0.412, 8.027, 25.499], [0.412, 10.47, 25.45], [0.553, 1.155, 21.625], [0.728, 2.224, 19.632], [2.443, 0.926, 19.749], [3.946, 8.997, 21.6], [7.364, 6.36, 21.805], [7.398, 9.055, 21.509], [7.35, 7.581, 17.829], [0.41, 5.22, 25.448], [2.162, 3.925, 25.074], [7.404, 7.616, 20.003], [4.018, 6.297, 21.769], [1.705, 10.172, 15.546], [7.411, 10.468, 25.45], [3.927, 1.037, 21.857], [3.772, 7.324, 17.936], [9.163, 5.179, 23.49], [0.371, 9.15, 21.573], [2.162, 10.428, 23.493], [5.662, 5.18, 23.492], [5.662, 2.454, 23.687], [4.064, 3.675, 21.643], [5.662, 3.926, 25.075], [7.411, 6.59, 23.974], [0.35, 3.792, 18.141], [2.499, 3.426, 19.47], [8.995, 9.605, 16.339], [2.162, 2.454, 23.685], [8.81, 5.737, 16.307], [3.912, 2.778, 25.5], [3.911, 1.339, 23.976], [5.666, 4.96, 21.326], [7.412, 8.027, 25.502], [2.16, 5.179, 23.491], [2.162, 9.175, 25.075], [0.071, 3.748, 20.899], [5.724, 6.199, 19.724], [0.41, 6.59, 23.973], [5.662, 9.176, 25.076], [0.41, 1.339, 23.975], [2.161, 7.706, 23.683], [3.911, 10.469, 25.451], [0.331, 6.257, 21.86], [9.089, 1.255, 19.795], [2.168, 10.169, 21.389], [9.033, 8.922, 19.625], [7.41, 1.34, 23.976], [3.911, 6.59, 23.974], [5.65, 10.102, 21.376], [8.255, 6.422, 14.064], [6.475, 4.584, 17.648], [3.708, 0.047, 14.968], [4.756, 8.613, 15.033], [5.344, 8.551, 17.322], [2.244, 6.189, 19.731], [3.556, 6.342, 14.05], [10.36, 9.678, 14.567], [5.595, 3.559, 19.6], [9.675, 2.343, 15.769], [4.072, 10.333, 17.063], [9.008, 1.105, 17.379], [1.308, 6.515, 13.995], [4.348, 4.516, 16.837], [7.795, 2.861, 18.192], [2.265, 8.832, 19.782], [0.385, 7.588, 20.034], [2.104, 4.778, 21.348], [6.734, 3.845, 15.684], [5.027, 4.252, 14.76], [2.533, 5.225, 17.743], [2.973, 2.883, 11.891], [0.512, 0.934, 18.055], [1.227, 5.046, 15.705], [7.417, 1.068, 21.831], [5.68, 1.003, 19.865], [0.538, 7.884, 17.815], [1.997, 9.867, 17.807], [5.59, 8.775, 19.627], [5.337, 7.73, 12.573]]}, "structure_after_r2SCAN": {"cell_angstrom": [10.5, 10.5, 31.0], "elements": "O Si Si O O O Si O O O O Si O Si Si O Si Si O O O Si Si O O O O O O O O O Si O O O Si Si O O O Si O O O O Si O Si O Si O O O O Si O O Si Si O O Si Si O O Si O Si O O O Hf O O Hf O O Hf O O O Hf Hf Hf O O Hf O O Hf O O Hf O O O Hf O O O O O O Hf Hf O O O O O O O O O O O Hf Hf O O O O O O Hf Hf O O Hf O O Hf Hf Hf O O O O Hf O Hf Hf Hf Y Y Y O Y O O Y O O O Y Y O O O Y Y O Y Y O O O O O O Y O O", "tags": "110111100111101011111011101101111001010000000011000001100111110010010000122122112221122122111222111111122111211212221221112122122211222221111221111111111111111111111111111111", "positions_angstrom": [[1.445, 2.46, 9.86], [1.704, 7.979, 9.613], [0.545, 3.571, 9.098], [0.383, 2.621, 12.347], [0.085, 4.657, 10.218], [8.73, 8.503, 13.348], [4.614, 2.432, 12.032], [4.433, 6.752, 5.511], [5.133, 9.379, 6.007], [8.625, 9.53, 10.842], [4.857, 5.482, 9.743], [10.117, 6.112, 10.829], [9.208, 0.52, 12.935], [8.955, 9.348, 7.147], [5.464, 9.253, 11.941], [5.259, 4.156, 5.567], [5.129, 7.359, 13.986], [8.28, 9.697, 12.433], [8.764, 6.457, 9.972], [5.006, 1.51, 10.712], [8.15, 2.827, 12.181], [8.358, 6.497, 8.401], [2.495, 9.614, 11.913], [7.495, 5.374, 12.464], [4.036, 9.937, 12.423], [4.256, 7.725, 7.948], [10.274, 5.986, 12.439], [6.396, 6.68, 14.729], [6.817, 6.023, 8.324], [5.598, 3.734, 12.066], [0.438, 7.48, 10.436], [4.757, 2.015, 13.582], [5.792, 0.461, 9.714], [9.848, 2.943, 8.123], [9.446, 10.3, 8.361], [1.752, 8.607, 12.898], [4.066, 5.213, 5.945], [1.672, 2.148, 11.443], [5.896, 3.523, 7.977], [5.955, 1.586, 6.052], [10.474, 4.151, 5.834], [6.244, 3.152, 6.431], [1.408, 8.662, 8.184], [2.59, 8.597, 5.944], [10.284, 9.016, 6.222], [8.441, 7.936, 7.721], [7.177, 4.052, 11.694], [9.654, 1.382, 10.523], [6.064, 0.06, 6.665], [7.864, 3.404, 6.244], [1.165, 8.214, 6.651], [2.559, 4.74, 5.497], [1.379, 4.453, 8.0], [7.331, 0.926, 9.63], [1.776, 0.572, 11.864], [1.242, 4.994, 6.449], [0.971, 6.608, 6.48], [2.534, 6.592, 9.539], [9.449, 1.908, 12.053], [8.786, 0.25, 9.77], [5.593, 9.478, 10.357], [7.17, 4.081, 10.085], [9.262, 3.897, 6.909], [3.867, 6.323, 8.738], [6.696, 10.09, 12.615], [5.434, 0.229, 8.165], [4.122, 8.143, 6.35], [2.581, 9.069, 10.409], [6.134, 4.733, 9.038], [9.126, 5.378, 7.551], [7.634, 10.082, 6.508], [3.843, 5.244, 7.544], [10.428, 3.954, 16.317], [6.476, 7.841, 23.265], [6.475, 10.564, 23.072], [8.102, 2.466, 19.67], [9.976, 7.84, 23.264], [8.228, 5.354, 25.026], [9.932, 7.668, 16.872], [9.774, 6.361, 19.267], [9.978, 10.564, 23.072], [1.225, 2.914, 25.076], [9.976, 4.061, 24.653], [9.976, 5.213, 20.964], [4.852, 2.4, 19.774], [4.725, 5.355, 25.027], [9.974, 2.59, 23.264], [4.665, 7.627, 19.668], [4.725, 8.163, 25.079], [8.226, 2.913, 25.082], [9.927, 10.368, 20.886], [8.308, 3.982, 20.928], [10.612, 7.504, 14.909], [9.977, 9.31, 24.655], [1.227, 8.162, 25.078], [1.227, 10.605, 25.029], [1.364, 1.288, 21.243], [1.532, 2.252, 19.289], [3.276, 1.022, 19.382], [4.751, 9.122, 21.2], [8.166, 6.504, 21.375], [8.194, 9.197, 21.113], [7.931, 7.568, 17.483], [1.225, 5.355, 25.027], [2.977, 4.06, 24.653], [8.128, 7.742, 19.625], [4.803, 6.406, 21.356], [2.143, 10.207, 15.263], [8.226, 10.603, 25.029], [4.777, 1.164, 21.426], [4.497, 7.566, 17.574], [9.978, 5.314, 23.069], [1.124, 9.295, 21.156], [2.977, 10.563, 23.072], [6.477, 5.315, 23.071], [6.477, 2.59, 23.266], [4.88, 3.778, 21.211], [6.477, 4.061, 24.654], [8.226, 6.726, 23.553], [1.139, 3.706, 17.796], [3.279, 3.518, 19.092], [9.547, 9.558, 16.164], [2.977, 2.589, 23.264], [9.345, 5.722, 16.286], [4.726, 2.914, 25.08], [4.726, 1.474, 23.555], [6.446, 5.077, 20.94], [8.227, 8.162, 25.081], [2.975, 5.314, 23.07], [2.976, 9.31, 24.654], [0.845, 3.867, 20.486], [6.482, 6.308, 19.33], [1.225, 6.725, 23.552], [6.477, 9.311, 24.655], [1.225, 1.474, 23.554], [2.976, 7.841, 23.262], [4.726, 10.604, 25.03], [1.132, 6.371, 21.442], [9.864, 1.397, 19.449], [2.977, 10.282, 20.998], [9.765, 9.031, 19.139], [8.225, 1.475, 23.555], [4.726, 6.726, 23.553], [6.438, 10.257, 20.953], [8.535, 6.269, 14.101], [7.212, 4.917, 17.321], [4.108, 0.251, 14.736], [4.958, 8.756, 14.759], [6.041, 8.704, 16.858], [3.012, 6.263, 19.307], [3.91, 6.29, 14.007], [10.753, 9.655, 14.346], [6.427, 3.698, 19.178], [10.229, 2.173, 15.545], [4.71, 10.5, 16.747], [9.744, 0.945, 17.21], [1.611, 6.398, 13.834], [4.98, 4.561, 16.587], [8.74, 3.171, 17.786], [3.021, 8.904, 19.458], [1.173, 7.692, 19.666], [2.902, 4.873, 20.948], [7.461, 4.319, 15.199], [5.528, 4.43, 14.532], [3.033, 5.154, 17.388], [3.054, 2.89, 11.833], [1.258, 0.845, 17.825], [1.519, 4.966, 15.45], [8.199, 1.229, 21.407], [6.533, 1.149, 19.408], [1.315, 7.851, 17.45], [2.714, 9.778, 17.442], [6.368, 8.913, 19.242], [5.445, 7.723, 12.395]]}, "run_times": ["melt and quench of 2 cells with the learned potential PET-MAD, 64 runs (174 atoms): 2,222 to 5,512 s each on 4 vCPUs (AMD EPYC, Intel Xeon).", "r²SCAN relaxation, 128 runs (174 atoms): 111 to 937 s each on 16 vCPUs (AMD EPYC, Intel Xeon).", "HSE06 single point, 4 runs (174 atoms): 446 to 554 s each on 16 vCPUs (AMD EPYC)."]}